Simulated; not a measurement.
{"formula": "K4BeP2", "space_group": "R-3m", "property": "lattice thermal conductivity", "of": {"temperature_K": 600}, "method": {"name": "the phonons' Boltzmann equation with three-phonon, four-phonon and isotope scattering, and wave-like tunnelling between branches, on forces from r²SCAN+rVV10", "program": "The DFT code, phono3py 4.13 and FourPhonon 1.3, with our own scripts for the force constants", "known_error": "In our tests near 300 K, some in PBEsol, crystals that were too anharmonic for this method or had imaginary modes came out at 0.3 to 4 times the measured value."}, "notes": ["An element's sites are numbered in the order in which the structure lists them.", "Wavevectors q are in the reciprocal axes of the conventional cell.", "The remaining notes are on the crystal's structure and ground state.", "The gap in r²SCAN+rVV10 is typically 20 to 30% too narrow, by our tests."], "caution": "Some of these results are doubtful; see the notes after them.", "values": {"conductivity_W_per_m_K": null}, "structure": {"cell": {"a": 5.529, "c": 25.056}, "sites": [["K", "6c", 0, 0, 0.2085], ["K", "6c", 0, 0, 0.3761], ["Be", "3a", 0, 0, 0], ["P", "6c", 0, 0, 0.0791]], "relaxed_in": "r²SCAN+rVV10", "starting_structure": "a measured one from the Crystallography Open Database"}, "ground_state": {"method": "r²SCAN+rVV10", "program": "dft", "energy_above_hull_meV_per_atom": 0, "magnetic_order": "none"}, "notes_on_the_results": {"notes": ["The conductivity isn't settled, since in displacements as large as thermal motion's at 600 K the cubic forces are 32.9% of the harmonic ones, and we trust force constants of the lattice at rest only up to 30%. The fitted force constants give no imaginary phonon.", "Its phonons' widths are on average 10.0% of their frequencies, where we trust this perturbation theory only up to 8%. Without four-phonon scattering, whose calculated rates are unsure once they are so high, the mean width would be 6.0%. The solution itself came to 0.87 W/(m K), as a mean over directions. That and the figures below may be far off, and count as no values. In our tests, crystals that were too anharmonic mostly came out at 0.4 to 0.9 times their measured conductivities, but CuI at 4 times. The force constants were fitted to the forces in 114 randomly displaced supercells, with Born charges found by perturbation theory with r²SCAN.", "By direction, the solution came to 0.89 W/(m K) in the plane of a and b, and 0.83 along c.", "The heat capacity is 1.27 MJ/(m³ K). In displacements as large as classical thermal motion's, the cubic forces are 33% of the harmonic ones. The strongest bonds set that figure, which says little of a loosely held atom. Over all the modes, most of which carry little heat, the phonons' widths are on average 10.0% of their frequencies, and would be 6.0% without four-phonon scattering. Four-phonon collisions make 21% of the scattering of those that carry the heat.", "Half of the heat is carried by phonons below 42 cm⁻¹, and nine tenths below 109, in a spectrum that reaches 900 and whose widest gap runs from 378 to 865. Half is carried by free paths of over 6.6 nm, in modes that hold 1.4% of the heat capacity. Half is carried by phonons that are faster than 2.2 km/s, and half by those that live longer than 2.7 ps. These medians follow whichever modes still carry the heat, so more scattering can raise them.", "By frequency, in steps of 20 cm⁻¹ from zero, the shares of the heat are 12, 36, 17, 14, 9, 5 and 4%, with 3% above 140. By branch, counted from the lowest at each wavevector, the first 6 carry 24, 20, 22, 8, 6 and 5%, and the other 15 together 14%.", "These are the 8 modes with the largest shares of the heat on this mesh of 1,521 wavevectors, each with its number of equivalent wavevectors, its frequency, speed and lifetime, and their joint share: branch 3 at q = (1/13, 0, 0), ×6, 25 cm⁻¹, 4.5 km/s, 10 ps, 4.3%; branch 2 at q = (1/13, 0, 0), ×6, 14 cm⁻¹, 2.6 km/s, 24 ps, 3.4%; branch 3 at q = (0, 1/13, 1/3), ×6, 28 cm⁻¹, 4.1 km/s, 8.8 ps, 2.5%; branch 1 at q = (1/13, 0, 0), ×6, 9 cm⁻¹, 1.7 km/s, 36 ps, 2.2%; branch 3 at q = (0, 0, 1/3), ×2, 24 cm⁻¹, 5.2 km/s, 12 ps, 1.9%; branch 1 at q = (1/13, 0, 1/3), ×6, 15 cm⁻¹, 2.2 km/s, 21 ps, 1.9%; branch 3 at q = (1/13, 0, 1/3), ×6, 29 cm⁻¹, 4.1 km/s, 5.9 ps, 1.7%; branch 2 at q = (1/13, 1/13, 1/3), ×12, 27 cm⁻¹, 3.1 km/s, 6.0 ps, 1.7%. The modes nearest Γ also stand for the longer waves that the mesh misses, so their shares, and those of the lowest frequencies, depend on the mesh. The four-phonon rates are sampled at random, so the lifetime and share of a mode that is scattered mostly that way can be far off.", "It would be the same with one isotope of each element, and 1% lower by relaxation times, which treat every collision as resisting the flow. Tunnelling between modes gives 23% of it, or 0.20 W/(m K), which is left out of the shares of the heat above. Our own correction for the longest sound waves, which phono3py's mesh samples poorly, gives 8% of the conductivity. In grains of 100 nm, whose walls scatter every phonon, it is 0.78 W/(m K), or 90% as much. That includes 0.20 W/(m K) of tunnelling, which was calculated again with the walls' scattering added to the modes' widths. Of the heat in those grains, tunnelling aside, half is carried below 48 cm⁻¹ and nine tenths below 115, and the lowest three branches carry 62%. With tunnelling, the conductivity within such a grain is 0.80 W/(m K) along a, 0.80 along b and 0.74 along c. Tunnelling isn't calculated again for the mean value with one isotope of each element, but is held at 0.20 W/(m K). No value is given without four-phonon scattering, since it came out over three times as high or unphysical, as can happen where a mode has almost no three-phonon decay on the mesh.", "By the fitted force constants, the lowest optical mode at Γ is 55 cm⁻¹, moving the atoms mostly perpendicular to c, with 58% of its kinetic energy on K (31% on K1 and 27% on K2) and 42% on P; and the lowest mode of the waves that double the cell, at q = (0, 0, 3/2), is 27 cm⁻¹, moving the atoms mostly perpendicular to c, with 65% of its kinetic energy on K (46% on K1 and 19% on K2) and 35% on P. Under 40 cm⁻¹ the fit can be off by tens of cm⁻¹, and can hide a weak instability. A mode can be low because its atoms are heavy, so these shares needn't show which atom is held most loosely.", "At 600 K its phonons are strongly damped. Heat then also shifts their frequencies, which is left out, and can change the value by a third or more.", "A separate calculation of its harmonic spectrum, by frozen waves, found no imaginary mode at its own wavevectors."]}, "run_times": {"this_property": ["Drawing of randomly displaced supercells: 1 s on 4 vCPUs (AMD EPYC).", "r²SCAN+rVV10 single point, 80 runs: from 6 s (28 atoms, 2×2×2 k-mesh) to 15 s (35 atoms, 18 k-points) on 16 vCPUs (AMD EPYC), summing to 11 min.", "r²SCAN+rVV10 single point, 38 runs: from 10 s (21 atoms, 2×2×2 k-mesh) to 21 s (28 atoms, 6 k-points) on 4 vCPUs (AMD EPYC), summing to 9.2 min.", "r²SCAN DFPT permittivity and Born charges with their ground state (7 atoms, 108 k-points, further k-points of its own for the field's response): 9 s on 16 vCPUs (AMD EPYC).", "phono3py and FourPhonon, phonon Boltzmann transport with three-phonon scattering and randomly sampled four-phonon processes, after a fit of force constants to given forces (7 atoms, 1,521 three-phonon q-points): 3.6 min on 16 vCPUs (AMD EPYC).", "Together these used 4.7 vCPU-hours."]}}